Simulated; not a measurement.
{"formula": "C16H28Cl6MnN4", "space_group": "P-1", "property": "Bader charges", "method": {"name": "r²SCAN+rVV10, with Bader's analysis of the density", "program": "our DFT code", "known_error": "In our tests on over 100 crystals, our DFT code's and VASP's mean charges of an element differed by 0.01 e in the median, and by about 0.3 e at most, in perchlorates, where our DFT code's match a calculation with all the electrons."}, "notes": ["Sites are numbered by element in the order of the structure's list, and are given only where an element's atoms differ by 0.05 e or more.", "A Bader charge is not an oxidation state: in a salt it's usually smaller, and in an alloy it also counts how the atoms share the space.", "Our own script averages the atoms' charges, and gives any maximum of the density on a bond between two like atoms of a non-metal or metalloid to those atoms.", "The remaining notes are on the crystal's structure and ground state.", "Without a U, the gap in r²SCAN+rVV10 of a compound with moments on an open d shell can be several times too narrow.", "r²SCAN+rVV10 can choose the wrong magnetic order, or give one to a crystal that really has none."], "caution": "The crystal's structure or ground state is in some doubt; see the notes after the results.", "values": {"mean_charges_e": {"N": -1.12, "H": 0.25, "Mn": 1.43, "C": 0.04, "Cl": -0.77}, "charges_of_unlike_sites_e": {"H1": 0.1, "H2": 0.49, "H3": 0.08, "H4": 0.49, "H5": 0.06, "H6": 0.07, "H7": 0.48, "H8": 0.48, "H9": 0.1, "H10": 0.09, "H11": 0.06, "H12": 0.06, "H13": 0.48, "H14": 0.48, "C1": -0.02, "C2": 0.3, "C3": -0.05, "C4": -0.04, "C5": -0.05, "C6": -0.03, "C7": -0.07, "C8": 0.29}, "mean_basin_volumes_Å3": {"N": 12.4, "H": 4.8, "Mn": 11.4, "C": 10.1, "Cl": 31.8}}, "structure": {"cell": {"a": 7.429, "b": 8.263, "c": 10.434, "alpha": 101.92, "beta": 99.7, "gamma": 112.48}, "sites": [["N", "2i", 0.1769, 0.4127, 0.8314], ["N", "2i", 0.4203, 0.9712, 0.8162], ["H", "2i", 0.0891, 0.4134, 0.2546], ["H", "2i", 0.1071, 0.2799, 0.8357], ["H", "2i", 0.0922, 0.8795, 0.5305], ["H", "2i", 0.1196, 0.4929, 0.8841], ["H", "2i", 0.206, 0.321, 0.637], ["H", "2i", 0.2479, 0.5532, 0.6885], ["H", "2i", 0.2671, 0.9283, 0.805], ["H", "2i", 0.3286, 0.4688, 0.8815], ["H", "2i", 0.3612, 0.9364, 0.287], ["H", "2i", 0.3792, 0.2202, 0.4192], ["H", "2i", 0.4393, 0.5029, 0.3759], ["H", "2i", 0.433, 0.1219, 0.6782], ["H", "2i", 0.4672, 0.8759, 0.8417], ["H", "2i", 0.4944, 0.0879, 0.8981], ["Mn", "1a", 0, 0, 0], ["C", "2i", 0.0663, 0.6408, 0.3851], ["C", "2i", 0.1504, 0.4146, 0.6869], ["C", "2i", 0.1654, 0.5349, 0.3423], ["C", "2i", 0.1685, 0.7964, 0.4974], ["C", "2i", 0.3642, 0.5855, 0.4119], ["C", "2i", 0.3673, 0.8459, 0.5692], ["C", "2i", 0.4652, 0.7395, 0.5256], ["C", "2i", 0.4749, 0.0125, 0.6915], ["Cl", "2i", 0.0111, 0.0218, 0.244], ["Cl", "2i", 0.1419, 0.7644, 0.9953], ["Cl", "2i", 0.3696, 0.2659, 0.0726]], "relaxed_in": "r²SCAN+rVV10", "starting_structure": "a measured one from the Crystallography Open Database"}, "ground_state": {"method": "r²SCAN+rVV10", "program": "our DFT code", "energy_above_hull_meV_per_atom": 107, "magnetic_order": "ferromagnetic", "kind_of_order_is_decided_in_this_method": false}, "notes_on_the_results": {"notes": ["The remaining notes are on the crystal's structure and ground state.", "The magnetic order is undecided, since the lowest states are too close to rank with confidence. The spins lie 7.4 Å or more apart and hardly couple, so they would be paramagnetic at all but the lowest temperatures."]}, "run_times": {"this_property": ["Our DFT code, r²SCAN+rVV10 single point with Bader charges (55 atoms, 96 k-points, spin-polarised): 3.0 min on 16 vCPUs (Intel Xeon)."]}}